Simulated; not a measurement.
{"formula": "Zr2TiIr9", "space_group": "P4/mmm", "property": "electric field gradients and quadrupole couplings", "method": {"name": "r²SCAN", "program": "dft", "known_error": "These runs use's own PAW data, which differ from the ground state's."}, "notes": ["The gradients are for atoms at rest. Vzz is the tensor's principal value of largest size. A coupling is the size of eQVzz/h, for the isotope's tabulated quadrupole moment Q (Stone, IAEA, INDC(NDS)-0833, 2021). A site's number counts its element's sites in the structure's order.", "Spin–orbit coupling is left out, which can move the gradients at and beside Ir. In our tests it moved some heavy elements' by next to nothing, and Bi's in Bi₂Se₃ by over half."], "caution": "Some of these results are doubtful; see the notes after them.", "structure": {"cell": {"a": 3.923, "c": 11.754}, "sites": [["Zr", "2g", 0, 0, 0.3306], ["Ti", "1a", 0, 0, 0], ["Ir", "1c", 0.5, 0.5, 0], ["Ir", "2e", 0, 0.5, 0.5], ["Ir", "2h", 0.5, 0.5, 0.3308], ["Ir", "4i", 0, 0.5, 0.1593]], "relaxed_in": "r²SCAN", "starting_structure": "a calculated one from the Alexandria database"}, "values": {"sites": {"Zr": {"Vzz_1e21_V_per_m2": 0.06, "asymmetry": 0.0, "isotope": "91Zr", "quadrupole_coupling_size_MHz": 0.262, "highest_NQR_line_MHz": 0.079}, "Ti": {"Vzz_1e21_V_per_m2": -0.29, "asymmetry": 0.0, "isotope": "49Ti", "quadrupole_coupling_size_MHz": 1.76, "highest_NQR_line_MHz": 0.378}, "Ir1": {"Vzz_1e21_V_per_m2": -0.52, "asymmetry": 0.0, "Vzz_axis": "along c", "isotope": "191Ir", "quadrupole_coupling_size_MHz": 10.3, "highest_NQR_line_MHz": 5.17}, "Ir2": {"Vzz_1e21_V_per_m2": -4.23, "asymmetry": 0.03, "Vzz_axis": "at right angles to c", "isotope": "191Ir", "quadrupole_coupling_size_MHz": 83.4, "highest_NQR_line_MHz": 41.7}, "Ir3": {"Vzz_1e21_V_per_m2": -6.01, "asymmetry": 0.0, "Vzz_axis": "along c", "isotope": "191Ir", "quadrupole_coupling_size_MHz": 119, "highest_NQR_line_MHz": 59.3}, "Ir4": {"Vzz_1e21_V_per_m2": -4.44, "asymmetry": 0.09, "Vzz_axis": "at right angles to c", "isotope": "191Ir", "quadrupole_coupling_size_MHz": 87.6, "highest_NQR_line_MHz": 43.8}}}, "ground_state": {"method": "r²SCAN", "program": "dft", "energy_above_hull_meV_per_atom": 7, "magnetic_order": "none"}, "notes_on_the_results": {"notes": ["At Ir1, a coarser mesh of k-points changes the gradient by 12%.", "At Ir2, a coarser mesh of k-points changes the gradient by 15%.", "At Ir3, a coarser mesh of k-points changes the gradient by 8%.", "At Ir4, a coarser mesh of k-points changes the gradient by 16%.", "By Löwdin's projections in the DFT code, Ir2's d orbitals hold 7.93 electrons, and dxy + dx²−y² − (dxz + dyz)/2 − dz² is +0.08, with z along the axis of Vzz; Ir3's d orbitals hold 7.94 electrons, and dxy + dx²−y² − (dxz + dyz)/2 − dz² is +0.09, with z along the axis of Vzz; Ir4's d orbitals hold 7.92 electrons, and dxy + dx²−y² − (dxz + dyz)/2 − dz² is +0.09, with z along the axis of Vzz. These counts move charge from anions to cations, so they compare only between sites with like neighbours, and to about 0.03 electron. A positive imbalance makes Vzz more positive, but uneven p orbitals, which aren't counted, often outweigh it.", "The gradient at Ir1, Ir2, Ir3 and Ir4 is less sure than the known error says.", "At Zr and Ti, a coarser mesh of k-points may change the gradient by up to a quarter, or by 0.04 × 10²¹ V/m² where it is small."]}, "run_times": {"this_property": ["r²SCAN single point with electric field gradients (12 atoms, 1,014 k-points): 58 s on 4 vCPUs (Intel Xeon).", "r²SCAN single point with electric field gradients on a coarser k-mesh as a check (12 atoms, 486 k-points): 29 s on 4 vCPUs (Intel Xeon).", "r²SCAN single point (12 atoms, 486 k-points): 74 s on 4 vCPUs (Intel Xeon).", "Together these used 11 vCPU-minutes."]}}